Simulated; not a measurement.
{"formula": "Mg2ZnNiO4", "space_group": "P2/m", "property": "Bader charges", "method": {"name": "r²SCAN+U (U = 2.4 eV on Ni), with Bader's analysis of the density", "program": "our DFT code", "known_error": "In our tests on over 100 crystals, our DFT code's and VASP's mean charges of an element differed by 0.01 e in the median, and by about 0.3 e at most, in perchlorates, where our DFT code's match a calculation with all the electrons."}, "notes": ["A Bader charge is not an oxidation state: in a salt it's usually smaller, and in an alloy it also counts how the atoms share the space.", "Our own script averages the atoms' charges, and gives any maximum of the density on a bond between two like atoms of a non-metal or metalloid to those atoms.", "The remaining notes are on the crystal's structure and ground state.", "In our tests on oxides of divalent Mn or Ni, the gap in r²SCAN with a U was mostly too narrow, by up to 1.8 eV.", "r²SCAN+U can choose the wrong magnetic order, or give one to a crystal that really has none."], "values": {"mean_charges_e": {"Mg": 1.75, "Zn": 1.32, "Ni": 1.28, "O": -1.52}, "mean_basin_volumes_Å3": {"Mg": 4.4, "Zn": 8.4, "Ni": 8.7, "O": 12.2}}, "structure": {"cell": {"a": 5.14, "b": 2.988, "c": 5.175, "beta": 109.62}, "sites": [["Mg", "1a", 0, 0, 0], ["Mg", "1f", 0, 0.5, 0.5], ["Zn", "1e", 0.5, 0.5, 0], ["Ni", "1g", 0.5, 0, 0.5], ["O", "2m", 0.2444, 0, 0.7465], ["O", "2n", 0.2458, 0.5, 0.2504]], "relaxed_in": "r²SCAN+U (U = 2.4 eV on Ni)", "starting_structure": "a calculated one from the Alexandria database"}, "ground_state": {"method": "r²SCAN+U", "program": "our DFT code", "energy_above_hull_meV_per_atom": 35, "magnetic_order": "antiferromagnetic"}, "run_times": {"this_property": ["Our DFT code, r²SCAN+U single point with Bader charges (16 atoms, 270 k-points, spin-polarised): 29 s on 16 vCPUs (AMD EPYC)."]}}